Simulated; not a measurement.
{"formula": "YAuBi2", "space_group": "P4/nmm", "property": "orbital make-up of the electronic states", "method": {"name": "r²SCAN+rVV10, with Löwdin's projections of the states", "program": "our DFT code", "known_error": "In our tests on 61 crystals, our DFT code and VASP agreed within 0.05 eV on a centre and 1 point on a share nine times in ten, but another choice of orbitals often changes a share by 10 to 60% of itself, and typically moves a centre by 0.1 eV, or by 0.3 for an early metal's d and 0.7 for a metal's p."}, "notes": ["Our DFT code projects the states on free atoms' orbitals, made orthogonal by Löwdin's method, and our own script averages over energy, so counts and shares are approximate.", "A shell's centre is the mean energy of the middle 80% of its filled states, over all its element's atoms, and its marks are the means around their 10% and 90% points. Its count includes its share of the bonds, so a formally empty shell has one too.", "Energies are from the Fermi level, and states are counted down to −12 eV, or −17 for Y 4d, Bi 6s and Bi 6p. A shell may have gaps between its marks, so its centre is a mean and needn't be a level. Weight in a distant band can pull a mark far out, and the centre too.", "Densities of states are of both spins, and are converged to about 5%, except beside narrow peaks and in dips. Those at the Fermi level are averaged over about 0.1 eV, so beside a steep edge they take in its tail.", "The rest of the states lies in shells that aren't named, such as most elements' outer s, or in no orbital, as between the atoms. Most metals' empty p shells aren't projected on, so their neighbours' counts and shares take in part of that weight.", "The d shell of Y is wide enough to take in part of the neighbours' states, so its weight in the filled states and at the Fermi level can be too high.", "These states are calculated without spin–orbit coupling, which would split Au 5d and Bi 6p."], "structure": {"origin_choice": 2, "cell": {"a": 4.589, "c": 9.743}, "sites": [["Y", "2c", 0.25, 0.25, 0.2323], ["Au", "2a", 0.75, 0.25, 0], ["Bi", "2b", 0.75, 0.25, 0.5], ["Bi", "2c", 0.25, 0.25, 0.8062]], "relaxed_in": "r²SCAN+rVV10", "starting_structure": "a calculated one from the Alexandria database"}, "values": {"filled_shells": {"Y 4d": {"electrons_per_atom": 2.2, "centre_eV": -2.68, "lower_mark_eV": null, "upper_mark_eV": -0.5}, "Au 5d": {"electrons_per_atom": 9.7, "centre_eV": -4.87, "lower_mark_eV": -5.8, "upper_mark_eV": -3.3}, "Bi 6s": {"electrons_per_atom": 1.8, "centre_eV": -11.15, "lower_mark_eV": -12.5, "upper_mark_eV": -5.8}, "Bi 6p": {"electrons_per_atom": 3.4, "centre_eV": -3.06, "lower_mark_eV": -6.4, "upper_mark_eV": -0.7}}, "states_at_the_fermi_level_per_eV_per_atom": 0.33, "mean_states_per_eV_per_atom_in_ranges_from_the_fermi_level": {"−1.5 to 0 eV": 0.45, "−0.3 to 0 eV": 0.4, "0 to 0.3 eV": 0.3, "0 to 1.5 eV": 0.4}, "shares_at_the_fermi_level_percent": {"Bi 6p": 56, "Y 4d": 24, "Bi 6s": 5, "Au 5d": 4, "the rest": 12}, "states_at_the_fermi_level_per_eV_per_atom_of_its_element": {"Y 4d": 0.31, "Au 5d": 0.054, "Bi 6s": 0.03, "Bi 6p": 0.37}}, "ground_state": {"method": "r²SCAN+rVV10", "program": "our DFT code", "energy_above_hull_meV_per_atom": 62, "magnetic_order": "none"}, "notes_on_the_results": {"notes": ["Part of Y 4d lies far down, among the s bands, which pull its lower mark down to −8.6 eV, so that isn't given as a value.", "Within 1.5 eV of the Fermi level the density of states, per eV and atom and averaged over about 0.1 eV, is highest (0.76) at the upper end of that range. Within 1.5 eV of the Fermi level it is lowest (0.23) at +0.35 eV."]}, "run_times": {"this_property": ["Our DFT code, r²SCAN+rVV10 single point with density of states (8 atoms, 256 k-points, 1,372-point k-mesh for the density of states): 23 s on 16 vCPUs (Intel Xeon)."]}}